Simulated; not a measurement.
{"formula": "BiTiGeO6", "space_group": "P-31c", "property": "relaxed structure and formation energy", "method": {"name": "r²SCAN", "program": "dft", "known_error": "On oxides and halides in our tests, it missed measured formation enthalpies by 0.07 eV per atom and volumes by 1% on average. Its competing phases and elements may have used any of our builds. Put on one zero, their energies agreed within 0.13 meV per atom in nine of ten, but about one magnetic run in fifty ended in another state."}, "notes": ["A learned potential took the relaxation's first steps, and DFT finished it. No distortion of lower symmetry was looked for, except any that an order of spins or orbitals brings, so the crystal may be unstable against one.", "The values with spin–orbit coupling rest on a further run, with no atom moved. All the others leave it out. In our tests on four compounds of Pb, formation energies lay 0.12 eV per atom below measured enthalpies on average without the coupling, and 0.03 below with it.", "The hull is built from a list of measured and predicted phases of these elements, in the same method. Most of those were relaxed by a learned potential and then loosely by DFT, which in a few left the potential's cell as it was.", "In our tests the cohesive energies of 22 transition metals missed by 0.4 eV per atom on average, and a compound carries its elements' errors in proportion.", "Without spin–orbit coupling, which lowers free atoms of Tl, Pb, Bi and Po, the cohesive energy is too high.", "The states at the Fermi level are averaged over about 0.1 eV.", "Our list of phases has no other structure of this formula, so none was compared."], "values": {"formation_energy_eV_per_atom": -2.022, "energy_above_hull_meV_per_atom": 85, "cohesive_energy_eV_per_atom": 5.12, "band_gap_eV": 0.0, "states_at_fermi_level_per_eV_per_atom": 0.28, "unenhanced_sommerfeld_coefficient_mJ_per_K2_per_mol_of_atoms": 0.67, "density_g_per_cm3": 6.75, "volume_Å3_per_atom": 11.63, "magnetic_order": "none", "formation_energy_with_spin_orbit_eV_per_atom": -1.963, "band_gap_with_spin_orbit_eV": 0.0, "states_at_fermi_level_with_spin_orbit_per_eV_per_atom": 0.28, "dimensions_of_bonding": 3, "is_polar": false, "nearest_neighbours_Å": {"Ge–O": 1.89, "Ti–O": 1.95, "Bi–O": 2.27}, "neighbours": {"Bi": "6 O at 2.27 Å [BiO₆ octahedron]", "Ti": "6 O at 1.95 Å [TiO₆ octahedron, angles 79 to 94°]", "Ge": "6 O at 1.89 Å [GeO₆ octahedron, angles 82 to 93°]", "O": "1 Ge at 1.89 Å, 1 Ti at 1.95 Å (Ge–O–Ti 99°) and 1 Bi at 2.27 Å"}, "shortest_distances_of_other_pairs_Å": {"Ti–Ge": 2.93, "Bi–Ti": 3.75, "Bi–Ge": 3.75}, "lowest_mixture_of_other_formulas": [{"formula": "Bi4Ge3O12", "space_group": "I-43d", "share_of_atoms": 0.528, "formation_energy_eV_per_atom": -1.602, "structure_is_from": "the Materials Project"}, {"formula": "TiO2", "space_group": "I4_1/amd", "share_of_atoms": 0.333, "formation_energy_eV_per_atom": -3.326, "structure_is_from": "the Materials Project"}, {"formula": "GeO2", "space_group": "P4_2/mnm", "share_of_atoms": 0.083, "formation_energy_eV_per_atom": -1.818, "structure_is_from": "the Materials Project"}, {"formula": "O2", "space_group": "C2/m", "share_of_atoms": 0.056, "formation_energy_eV_per_atom": -0.028, "structure_is_from": "the Materials Project"}], "energy_above_that_mixture_meV_per_atom": 85}, "structure": {"cell": {"a": 5.072, "c": 9.393}, "sites": [["Bi", "2b", 0, 0, 0], ["Ti", "2c", "1/3", "2/3", 0.25], ["Ge", "2d", "2/3", "1/3", 0.25], ["O", "12i", 0.0097, 0.3707, 0.6397]], "relaxed_in": "r²SCAN", "before_relaxation": {"source": "a calculated one from the Alexandria database", "space_group": "P-31c", "cell": {"a": 5.142, "c": 9.509}, "sites": [["Bi", "2b", 0, 0, 0], ["Ti", "2c", "1/3", "2/3", 0.25], ["Ge", "2d", "2/3", "1/3", 0.25], ["O", "12i", 0.0082, 0.371, 0.64]]}}, "notes_on_the_results": {"notes": ["Through its 6 O, Bi shares corners with 6 Ti and 6 Ge. Through its 6 O, Ti shares edges with 3 Ge, and corners with 6 Bi. Through its 6 O, Ge shares edges with 3 Ti, and corners with 6 Bi.", "The formation energy is relative to rhombohedral Bi, ω-Ti (lower in r²SCAN than its usual form), diamond Ge and O₂ molecules.", "The TiO₂ in the mixture lies 14 meV per atom below its usual form, which is in space group P4_2/mnm (COD 9001681).", "No lower state came from starting with parallel spins.", "It has no gap, as the valence and conduction bands overlap, by at least 0.38 eV.", "With spin–orbit coupling it has no gap, as the valence and conduction bands overlap by at least 0.37 eV. Without it there is none, as they overlap by at least 0.38 eV. The two overlaps come from different k-points, so a change in them needn't all be the coupling's."]}, "run_times": {"relaxation_and_ground_state": ["The learned potential PET-MAD, first guess at the structure, which DFT may not use (18 atoms): 9 s on 4 vCPUs (AMD EPYC).", "r²SCAN single point, 2 runs (18 atoms): 12 s (196 k-points, light settings) and 13 s (48 k-points, spin-polarised) on 4 vCPUs (AMD EPYC).", "r²SCAN single point, 3 runs (18 atoms): from 7 s (196 k-points, spin-polarised, light settings) to 10 s (600 k-points) on 16 vCPUs (AMD EPYC), summing to 25 s.", "r²SCAN relaxation, 2 runs (18 atoms): 9 s (108 k-points, 5 steps) and 11 s (256 k-points, 3 steps) on 16 vCPUs (AMD EPYC).", "r²SCAN single point with band energies, 4 runs (18 atoms, 320 k-points): from 8 s (bands at 29 k-points) to 16 s (bands at 441 k-points) on 16 vCPUs (AMD EPYC), summing to 43 s.", "r²SCAN single point with density of states (18 atoms, 108 k-points, 864-point k-mesh for the density of states): 10 s on 16 vCPUs (AMD EPYC).", "r²SCAN+SOC single point with density of states (18 atoms, 108 k-points, 864-point k-mesh for the density of states): 32 s on 16 vCPUs (AMD EPYC).", "r²SCAN+SOC single point with band energies (18 atoms, 108 k-points, bands at 11 k-points): 16 s on 16 vCPUs (AMD EPYC).", "Together these used 41 vCPU-minutes."]}}